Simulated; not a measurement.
{"formula": "Na2La2PtO6", "space_group": "C2", "property": "electric field gradients and quadrupole couplings", "method": {"name": "r²SCAN", "program": "dft", "known_error": "In our tests on 74 crystals, 83 quadrupole couplings of various elements lay typically 10% from the measured ones, and within 25% four times in five, though small ones can be far off."}, "notes": ["The gradients are for atoms at rest. Vzz is the tensor's principal value of largest size. A coupling is the size of eQVzz/h, for the isotope's tabulated quadrupole moment Q (Stone, IAEA, INDC(NDS)-0833, 2021). A site's number counts its element's sites in the structure's order.", "Spin–orbit coupling is left out, which can move the gradients at and beside Pt. In our tests it moved some heavy elements' by next to nothing, and Bi's in Bi₂Se₃ by over half.", "The remaining notes are on the crystal's structure and ground state.", "In our tests on compounds of Rh, Ir, Pd, Pt or Au with oxygen or a halogen, the gap in r²SCAN was typically 30 to 50% narrower than HSE06's, which may itself be too wide."], "caution": "Some of these results are doubtful; see the notes after them.", "values": {"sites": {"Na1": {"Vzz_1e21_V_per_m2": -1.54, "asymmetry": 0.36, "Vzz_axis": "at 34° to its shortest bond (to O)", "isotope": "23Na", "quadrupole_coupling_size_MHz": 3.88, "highest_NQR_line_MHz": 1.98}, "Na2": {"Vzz_1e21_V_per_m2": -1.15, "asymmetry": 0.18, "Vzz_axis": "at 45° to its shortest bond (to O)", "isotope": "23Na", "quadrupole_coupling_size_MHz": 2.89, "highest_NQR_line_MHz": 1.45}, "Na3": {"Vzz_1e21_V_per_m2": -0.57, "asymmetry": 1.0, "isotope": "23Na", "quadrupole_coupling_size_MHz": 1.44, "highest_NQR_line_MHz": 0.83}, "La1": {"Vzz_1e21_V_per_m2": -14.9, "asymmetry": 0.03, "isotope": "139La", "quadrupole_coupling_size_MHz": 74.4, "highest_NQR_line_MHz": 15.9}, "La2": {"Vzz_1e21_V_per_m2": 12.4, "asymmetry": 0.8, "isotope": "139La", "quadrupole_coupling_size_MHz": 61.9, "highest_NQR_line_MHz": 12.4}, "La3": {"Vzz_1e21_V_per_m2": -12.1, "asymmetry": 0.32, "isotope": "139La", "quadrupole_coupling_size_MHz": 60.4, "highest_NQR_line_MHz": 12.8}, "Pt": {"Vzz_1e21_V_per_m2": null}, "O1": {"Vzz_1e21_V_per_m2": 9.85, "asymmetry": 0.21, "isotope": "17O", "quadrupole_coupling_size_MHz": 6.1, "highest_NQR_line_MHz": 1.81}, "O2": {"Vzz_1e21_V_per_m2": 13.2, "asymmetry": 0.1, "isotope": "17O", "quadrupole_coupling_size_MHz": 8.14, "highest_NQR_line_MHz": 2.44}, "O3": {"Vzz_1e21_V_per_m2": 11.3, "asymmetry": 0.19, "isotope": "17O", "quadrupole_coupling_size_MHz": 7.01, "highest_NQR_line_MHz": 2.09}, "O4": {"Vzz_1e21_V_per_m2": 11.7, "asymmetry": 0.19, "isotope": "17O", "quadrupole_coupling_size_MHz": 7.23, "highest_NQR_line_MHz": 2.15}, "O5": {"Vzz_1e21_V_per_m2": 11.0, "asymmetry": 0.14, "isotope": "17O", "quadrupole_coupling_size_MHz": 6.81, "highest_NQR_line_MHz": 2.04}, "O6": {"Vzz_1e21_V_per_m2": 12.0, "asymmetry": 0.12, "isotope": "17O", "quadrupole_coupling_size_MHz": 7.42, "highest_NQR_line_MHz": 2.22}}}, "structure": {"cell": {"a": 9.47, "b": 9.377, "c": 6.69, "beta": 91.67}, "sites": [["Na", "2a", 0, 0, 0], ["Na", "2b", 0, 0.4886, 0.5], ["Na", "4c", 0.1751, 0.1706, 0.6457], ["La", "2a", 0, 0.6337, 0], ["La", "2b", 0, 0.8647, 0.5], ["La", "4c", 0.1763, 0.3067, 0.1513], ["Pt", "4c", 0.2462, 0.489, 0.7456], ["O", "4c", 0.0618, 0.3865, 0.8119], ["O", "4c", 0.0731, 0.0939, 0.3088], ["O", "4c", 0.1238, 0.6665, 0.6827], ["O", "4c", 0.1315, 0.8202, 0.1726], ["O", "4c", 0.2391, 0.425, 0.453], ["O", "4c", 0.2446, 0.056, 0.9672]], "relaxed_in": "r²SCAN", "starting_structure": "a calculated one from the Materials Project"}, "ground_state": {"method": "r²SCAN", "program": "dft", "energy_above_hull_meV_per_atom": 2, "magnetic_order": "none"}, "notes_on_the_results": {"notes": ["In 10²¹ V/m², Vzz comes out as +7.54 (asymmetry 0.24) at Pt. That isn't given as a value, since it's what is left of large parts that cancel, on which our codes have disagreed.", "Where the asymmetry is near 1, Vzz's sign and axis say little."]}, "run_times": {"this_property": ["r²SCAN single point with electric field gradients (22 atoms, 128 k-points): 27 s on 16 vCPUs (Intel Xeon)."]}}